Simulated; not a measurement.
{"formula": "Cr2GaC", "space_group": "P6_3/mmc", "property": "magnetic ground state among collinear orders", "method": {"name": "r²SCAN", "program": "dft", "known_error": "On metals of V to Ni other than oxides and halides in our tests, it told rightly whether a magnet has a net moment or is an antiferromagnet in 82 of 96, made strong magnets' net moments 14% too large on average, and gave moments to 13 of 22 that have no magnetic order."}, "notes": ["The moments are spins alone, and a site's is that within a sphere whose radius is about 0.4 of its atom's shortest bond.", "r²SCAN can give a metal moments that are too large, or that the real one lacks, and can choose the wrong order."], "caution": "Some of these results are doubtful; see the notes after them.", "values": {"magnetic_order": "antiferromagnetic", "kind_of_order_is_decided_in_this_method": true, "net_moment_μB_per_formula_unit": 0.0, "site_moments_μB": {"Cr": [1.84, -1.84], "Ga": [0.1, -0.1]}, "list_of_orders": [{"order": "the ground state's order (spins opposed in all of the Cr–Cr pairs at 2.64 Å and none at 4.15 Å)", "energy_meV_per_magnetic_atom": -90}, {"order": "spins opposed in 2/3 of the Cr–Cr pairs at 2.64 Å and none at 4.15 Å (1.3 μB on Cr)", "energy_meV_per_magnetic_atom": -51}, {"order": "spins opposed in 1/3 of the Cr–Cr pairs at 2.64 Å and none at 4.15 Å (1.1 μB on Cr)", "energy_meV_per_magnetic_atom": -1.0}, {"order": "parallel spins (1.3 μB on Cr)", "energy_meV_per_magnetic_atom": 0}]}, "structure": {"cell": {"a": 2.963, "c": 12.474}, "sites": [["Cr", "4f", "1/3", "2/3", 0.5834], ["Ga", "2c", "1/3", "2/3", 0.25], ["C", "2a", 0, 0, 0]], "relaxed_in": "r²SCAN", "starting_structure": "a calculated one from the Materials Project"}, "ground_state": {"method": "r²SCAN", "program": "dft", "energy_above_hull_meV_per_atom": 0}, "notes_on_the_results": {"notes": ["By their coarse meshes of k-points, the list's energies can be several meV off.", "Spins are opposed in all of the Cr–Cr pairs at 2.69 Å and in none at 2.96 Å. The spins form (001) layers 2.1 to 4.2 Å apart, two up and two down.", "This is the lowest state found from 15 collinear starts. The list's distances and energies, per Cr, are from rougher runs with fewer k-points, on the structure relaxed from parallel spins. With the two compared states relaxed and with the full k-points, this state lies 102 meV per Cr below parallel spins. The list leaves out further states, from +2.2 up."]}}